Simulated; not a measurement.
{"formula": "Rb2CeAs2O6", "space_group": "P-3m1", "property": "effective masses", "method": {"name": "r²SCAN without spin–orbit coupling or phonons, as the bare bands' conductivity masses, averaged over each edge's carriers at 300 K", "program": "The DFT code and BoltzTraP2 26.3.1"}, "notes": ["A carrier's mass is the harmonic mean over directions.", "The distance to the next band is the least at one k-point, among the states within 0.1 eV of the edge.", "Values are capped at 50 mₑ. A heavier mass is only rough, and the interpolation's noise can make it far too light.", "The remaining notes are on the crystal's structure and ground state.", "The gap in r²SCAN is typically 20 to 30% too narrow, by our tests."], "caution": "Some of these results are doubtful; see the notes after them.", "values": {"electron_mass_mₑ": "over 50", "electron_masses_by_direction_mₑ": {"in the ab plane": "over 50", "along c": "over 50"}, "electron_density_of_states_mass_mₑ": 48, "effective_density_of_conduction_states_at_300_K_per_cm3": 8.3e+21, "conduction_bottom_at": "A", "distance_to_the_next_conduction_band_eV": 0.18, "hole_mass_mₑ": 2.6, "hole_masses_by_direction_mₑ": {"in the ab plane": 3.4, "along c": 1.8}, "hole_density_of_states_mass_mₑ": 6.3, "effective_density_of_valence_states_at_300_K_per_cm3": 4e+20, "valence_top_at": "L", "distance_to_the_next_valence_band_eV": 0.07}, "structure": {"cell": {"a": 6.008, "c": 7.329}, "sites": [["Rb", "2d", "1/3", "2/3", 0.2029], ["Ce", "1a", 0, 0, 0], ["As", "2d", "1/3", "2/3", 0.7239], ["O", "6i", 0.1827, 0.8173, 0.835]], "relaxed_in": "r²SCAN", "starting_structure": "a calculated one from the Alexandria database"}, "ground_state": {"method": "r²SCAN", "program": "dft", "energy_above_hull_meV_per_atom": 28, "magnetic_order": "none"}, "notes_on_the_results": {"notes": ["The conduction band comes within 0.02 eV of its bottom at L too.", "Electrons, whose edge lies at A: 47000 mₑ in the ab plane and 9500 along c, with a harmonic mean of 20000. Their band comes within 0.02 eV of that edge at L, where the gap counts as direct. Their density-of-states mass, with all bands and valleys, is 47.7 mₑ. At the edge's own wavevector, the next band lies 0.19 eV higher. Among the states within 0.1 eV of the edge, that vertical distance falls to about 0.18 eV.", "The gap of these bands, 1.59 eV, is well under HSE06's with spin–orbit coupling, 2.78, so their edges may be other states than the real ones, or have other shapes.", "The conduction band may be cerium's 4f, which r²SCAN misplaces.", "The remaining notes are on the crystal's structure and ground state.", "The crystal's relaxation began in space group C2/m with 11 atoms in the primitive cell, and ended within 0.03 Å of the higher symmetry of space group P-3m1."], "on_the_method": {"known_error": "We have no test on bands as narrow as its electrons', whose masses depend strongly on the functional, and whose real carriers often hop as small polarons."}}, "run_times": {"this_property": ["r²SCAN single point with band energies (11 atoms, 48 k-points, bands at 69 k-points): 17 s on 4 vCPUs (Intel Xeon).", "r²SCAN single point with band energies, 4 runs (11 atoms, 48 k-points): from 9 s (bands at 264 k-points) to 30 s (bands at 320 k-points) on 16 vCPUs (Intel Xeon), summing to 70 s.", "BoltzTraP2, band interpolation and Boltzmann transport (11 atoms, 9 bands, 583 irreducible k-points): 6 s on 4 vCPUs (AMD EPYC).", "Together these used 20 vCPU-minutes."]}}